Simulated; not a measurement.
{"formula": "Ba5In4Te4S7", "space_group": "Imm2", "property": "Seebeck coefficient against doping and temperature", "of": {"carriers": "electrons"}, "method": {"name": "Boltzmann equation at a constant relaxation time, on r²SCAN's bands with spin–orbit coupling and without rVV10", "program": "The DFT code and BoltzTraP2 26.3.1", "known_error": "In our only tests with gaps over 1 eV in r²SCAN, on three oxides and TiCoSb, whose gaps reach 2.2 eV, it fell short of all 14 measured coefficients, typically by a third. Our checks add no k-points between the lines that a note describes, so a value can occasionally be off by several times what they show, above all where many bands cross near an edge, as in a supercell."}, "notes": ["Each mass is that of one parabolic band with as many electrons and the same conductivity or Seebeck coefficient.", "The values without an axis are for grains of all orientations side by side.", "While one sign of carrier conducts, the coefficient depends on how the relaxation time changes with energy, and not on its length. The second set of values has scattering in proportion to the density of states, which in doped crystals missed measurements by more, nearly always falling short, and sometimes had the wrong sign.", "Doping only moves the Fermi level in the static crystal's bands, which is crude at 10²¹ per cm³. Phonon drag and polarons are left out, and whether the crystal can be so doped or so heated isn't calculated.", "The remaining notes are on the crystal's structure and ground state.", "The gap in r²SCAN+rVV10 is typically 20 to 30% too narrow, by our tests."], "caution": "Some of these results are doubtful; see the notes after them.", "structure": {"cell": {"a": 4.391, "b": 39.104, "c": 7.361}, "sites": [["Ba", "2a", 0, 0, 0], ["Ba", "4d", 0, 0.1134, 0.1506], ["Ba", "4d", 0, 0.1846, 0.6505], ["In", "4d", 0, 0.302, 0.6298], ["In", "4d", 0, 0.4458, 0.0092], ["Te", "4d", 0, 0.0893, 0.6524], ["Te", "4d", 0, 0.2407, 0.0633], ["S", "2b", 0, 0.5, 0.1831], ["S", "4d", 0, 0.3418, 0.8835], ["S", "4d", 0, 0.3474, 0.3977], ["S", "4d", 0, 0.4476, 0.6744]], "relaxed_in": "r²SCAN+rVV10", "starting_structure": "a measured one from the Crystallography Open Database"}, "values": {"net_doping_per_cm3": [1e+18, 1e+19, 1e+20, 1e+21], "seebeck_coefficient_microvolt_per_K": {"300 K": [-329, -150, -55, null], "600 K": [-434, -245, -115, null], "900 K": [-516, -323, -168, null]}, "seebeck_coefficient_with_scattering_by_density_of_states_microvolt_per_K": {"300 K": [-276, -101, 3, null], "600 K": [-361, -170, -24, null], "900 K": [-420, -225, -61, null]}, "seebeck_coefficient_by_axis_microvolt_per_K": {"a": {"300 K": [-334, -156, -68, null], "600 K": [-451, -263, -134, null], "900 K": [-539, -346, -188, null]}, "b": {"300 K": [-321, -139, 4, null], "600 K": [-396, -201, -26, null], "900 K": [-444, -248, -69, null]}, "c": {"300 K": [-324, -145, -42, null], "600 K": [-420, -229, -85, null], "900 K": [-485, -291, -128, null]}}, "conductivity_over_relaxation_time_1e18_per_ohm_m_s": {"300 K": [0.11, 1.0, 7.2, null], "600 K": [0.091, 0.88, 6.8, null], "900 K": [0.076, 0.74, 6.2, null]}, "conductivity_over_relaxation_time_by_axis_1e18_per_ohm_m_s": {"a": {"300 K": [0.18, 1.8, 15, null], "600 K": [0.17, 1.7, 15, null], "900 K": [0.16, 1.5, 14, null]}, "b": {"300 K": [0.074, 0.69, 2.6, null], "600 K": [0.055, 0.5, 2.2, null], "900 K": [0.035, 0.33, 1.8, null]}, "c": {"300 K": [0.061, 0.56, 3.5, null], "600 K": [0.049, 0.46, 3.1, null], "900 K": [0.037, 0.35, 2.6, null]}}, "undoped_seebeck_coefficient_microvolt_per_K": {"900 K": -562}, "undoped_seebeck_coefficient_with_scattering_by_density_of_states_microvolt_per_K": {"900 K": -810}, "undoped_seebeck_coefficient_by_axis_microvolt_per_K": {"a": {"900 K": -835}, "b": {"900 K": -948}, "c": {"900 K": 177}}, "undoped_conductivity_over_relaxation_time_1e18_per_ohm_m_s": {"900 K": 0.00018}, "undoped_conductivity_over_relaxation_time_by_axis_1e18_per_ohm_m_s": {"a": {"900 K": 0.00032}, "b": {"900 K": 6.6e-05}, "c": {"900 K": 0.00015}}, "undoped_carriers_of_each_sign_per_cm3": {"900 K": 1800000000000000.0}, "fermi_level_above_the_conduction_band_bottom_eV": {"300 K": [-0.03, 0.05, 0.22, null], "600 K": [-0.13, 0.0, 0.19, null], "900 K": [-0.26, -0.07, 0.15, null]}, "conductivity_mass_in_electron_masses": {"300 K": [0.26, 0.28, 0.39, null], "600 K": [0.31, 0.32, 0.41, null], "900 K": [0.37, 0.38, 0.45, null]}, "seebeck_mass_in_electron_masses": {"300 K": [0.28, 0.28, 0.4, null], "600 K": [0.32, 0.33, 0.46, null], "900 K": [0.4, 0.41, 0.52, null]}, "highest_power_factor_over_relaxation_time_1e10_W_per_m_K2_s": {"300 K": 3.8, "600 K": 13, "900 K": 23}, "doping_at_that_power_factor_per_cm3": {"300 K": 7e+20, "600 K": 5e+20, "900 K": 4e+20}, "seebeck_coefficient_at_that_power_factor_microvolt_per_K": {"300 K": -34, "600 K": -72, "900 K": -105}, "with_a_coefficient_of_at_least_100_microvolt_per_K": {"highest_power_factor_over_relaxation_time_1e10_W_per_m_K2_s": {"300 K": 2.3, "600 K": 11}, "doping_at_that_power_factor_per_cm3": {"300 K": 1e+19, "600 K": 2e+20}, "seebeck_coefficient_at_that_power_factor_microvolt_per_K": {"300 K": -138, "600 K": -100}}, "gap_of_these_bands_eV": 1.61}, "ground_state": {"method": "r²SCAN+rVV10", "program": "dft", "energy_above_hull_meV_per_atom": 1, "magnetic_order": "none"}, "notes_on_the_results": {"notes": ["The bands have a gap of 1.61 eV, against a gap of 1.68 eV without spin–orbit coupling.", "The sums count the calculated bands' states within 1.2 eV of the band edges, with BoltzTraP2's limit on the Fermi function's argument (fd._FD_XMAX) set to 60. For the second set, our script finds the mean squared velocity at each energy in bins of 0.005 meV, on up to eight randomly shifted k-meshes.", "BoltzTraP2 interpolated the bands from 295 k-points that symmetry leaves distinct, and misses further points near the edges by about 1 meV. The crystal's lattice planes lie up to 19.6 Å apart, so each k-point near a band edge was put on a line of 16 across the zone, at right angles to those planes. As a check, the sums were repeated with lines of half as many, and with a Fourier series that is smoother from one line to the next, each time with other random shifts. That changes the given tables of Seebeck coefficients and conductivities by 2% or less, with a coefficient's size taken as at least 86 μV/K and at most 500.", "The undoped values hang on the gap, and the coefficient above all on the assumption that electrons and holes have the same relaxation time. At 900 K they hold only for a perfect crystal, since a real one's defects can outnumber so few carriers. At 300 and 600 K so few carriers cross the gap that they aren't given.", "A null Seebeck coefficient at one doping is where the Fermi level would lie over 0.5 eV beyond the gap, which wasn't calculated.", "The highest power factor is sought among the dopings of 10¹⁷ to 10²¹ per cm³ that give the coefficient the carriers' own sign, and leave the Fermi level within 0.5 eV of the gap. At 300 and 600 K its coefficient is under 100 μV/K in size, so the carriers' own conduction of heat would leave a poor thermoelectric."]}, "run_times": {"this_property": ["r²SCAN single point (20 atoms, 36 k-points): 30 s on 4 vCPUs (AMD EPYC).", "r²SCAN single point (20 atoms, 80 k-points): 15 s on 16 vCPUs (AMD EPYC).", "r²SCAN single point with band energies (20 atoms, 36 k-points, bands at 38 k-points): 33 s on 16 vCPUs (AMD EPYC).", "r²SCAN single point with band energies (20 atoms, 36 k-points, bands at 8 k-points): 46 s on 4 vCPUs (AMD EPYC).", "r²SCAN+SOC single point with band energies, 3 runs (20 atoms, 36 k-points): from 62 s (bands at 21 k-points) to 2.4 min (bands at 62 k-points) on 16 vCPUs (AMD EPYC), summing to 4.9 min.", "r²SCAN+SOC single point with band energies, 2 runs (20 atoms, 36 k-points): 3.9 min (bands at 108 k-points) and 5.4 min (bands at 107 k-points) on 16 vCPUs (Intel Xeon).", "BoltzTraP2, band interpolation and Boltzmann transport, 3 runs (20 atoms, 28 bands): from 17 s (160 irreducible k-points) to 47 s (295 irreducible k-points) on 4 vCPUs (AMD EPYC), summing to 1.7 min.", "Together these used 4.2 vCPU-hours."]}}